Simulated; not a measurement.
{"formula": "TiAu", "space_group": "P4/nmm", "property": "phonon spectrum", "method": {"name": "harmonic phonons by finite displacements in r²SCAN", "program": "The DFT code for the forces and phonopy 4.13 for the interpolation, with our own scripts for the force constants and sums", "known_error": "In our tests on crystals that r²SCAN makes metals without moments, the entropy at 298 K was typically 2% from the measured one and at worst 13% too low (13 crystals), the highest optical frequency at Γ, without any longitudinal shift, typically 4% and at worst 14% (14), and the zone's boundary wasn't tested."}, "notes": ["The force constants are from frozen waves at 12 distinct wavevectors, on a superlattice that is at least 12 Å across.", "The electrons are smeared by 0.15 eV, which weakens any anomaly that comes from the Fermi surface.", "The sums over the modes are given whether or not the crystal survives to each temperature, and leave out anharmonicity, thermal expansion and the electrons' part.", "The k-points can move a metal's low modes far: in our tests a denser mesh raised one by half in one metal, and made a large imaginary one real in another.", "An instability that the Fermi surface causes between the calculated wavevectors could be missed, as could a weak one to a uniform strain.", "The Debye temperature is that of a Debye spectrum with the same mean frequency, and can lie far from the usual one, which rests on the sound waves.", "The dispersion's lines are in the reciprocal axes of the conventional cell, and run from Γ up to the wave that doubles the primitive cell. A point with * is interpolated, which is least sure for the lowest branches, and can make a real mode imaginary.", "The values leave out spin–orbit coupling.", "The remaining notes are on the crystal's structure and ground state.", "A real form can lie above another if it is made at high pressure or temperature. DFT can also misrank two forms, as r²SCAN puts rutile above anatase, and hcp Co above bcc."], "caution": "The crystal's structure or ground state is in some doubt; see the notes after the results.", "structure": {"origin_choice": 2, "cell": {"a": 3.326, "c": 6.085}, "sites": [["Ti", "2c", 0.25, 0.25, 0.136], ["Au", "2c", 0.25, 0.25, 0.6395]], "relaxed_in": "r²SCAN", "starting_structure": "a calculated one from the Materials Project"}, "values": {"has_imaginary_modes": false, "highest_frequency_cm-1": 287, "optical_frequencies_at_gamma_cm-1": [100, 100, 124, 181, 181, 199, 258, 258, 287], "frequencies_at_zone_boundary_cm-1": {"M": [54, 54, 104, 104, 109, 109, 224, 224, 236, 236, 263, 263], "A": [65, 65, 102, 102, 104, 104, 229, 229, 248, 248, 256, 256], "Z": [66, 66, 79, 79, 84, 100, 174, 174, 216, 256, 256, 284], "X": [71, 71, 91, 91, 116, 116, 215, 215, 217, 217, 279, 279], "R": [75, 75, 91, 91, 111, 111, 211, 211, 217, 217, 283, 283]}, "dispersion_cm-1": {"(ζ, 0, 0)": {"ζ = 0": [0, 0, 0, 100, 100, 124, 181, 181, 199, 258, 258, 287], "ζ = 1/8*": [35, 37, 48, 97, 100, 117, 184, 191, 197, 255, 265, 284], "ζ = 1/4": [65, 66, 76, 90, 99, 111, 193, 197, 211, 245, 276, 278], "ζ = 3/8*": [72, 76, 81, 97, 102, 116, 203, 205, 222, 232, 274, 282], "ζ = 1/2": [71, 71, 91, 91, 116, 116, 215, 215, 217, 217, 279, 279]}, "(ζ, ζ, 0)": {"ζ = 0": [0, 0, 0, 100, 100, 124, 181, 181, 199, 258, 258, 287], "ζ = 1/8*": [27, 49, 72, 92, 103, 114, 189, 193, 198, 261, 263, 282], "ζ = 1/4": [46, 79, 79, 91, 106, 122, 183, 206, 227, 264, 268, 269], "ζ = 3/8*": [53, 74, 87, 99, 107, 120, 197, 219, 243, 258, 258, 263], "ζ = 1/2": [54, 54, 104, 104, 109, 109, 224, 224, 236, 236, 263, 263]}, "(0, 0, ζ)": {"ζ = 0": [0, 0, 0, 100, 100, 124, 181, 181, 199, 258, 258, 287], "ζ = 1/8*": [19, 19, 28, 99, 99, 122, 180, 180, 202, 258, 258, 286], "ζ = 1/4*": [38, 38, 53, 94, 94, 116, 177, 177, 207, 257, 257, 286], "ζ = 3/8*": [55, 55, 73, 86, 86, 107, 175, 175, 213, 256, 256, 285], "ζ = 1/2": [66, 66, 79, 79, 84, 100, 174, 174, 216, 256, 256, 284]}}, "density_of_states": {"bin_width_cm-1": 20, "percent_of_modes": [0, 1, 4, 16, 14, 14, 2, 0, 0, 8, 10, 6, 8, 13, 3]}, "mean_frequency_cm-1": 162, "mean_frequency_by_element_cm-1": {"Ti": 229, "Au": 95}, "debye_temperature_of_the_mean_frequency_K": 311, "widest_gap_cm-1": 49, "branch_groups": [{"branches": 6, "range_cm-1": [0, 125], "kinetic_energy_percent": {"Au": 94}}, {"branches": 6, "range_cm-1": [174, 287], "kinetic_energy_percent": {"Ti": 94}}], "zero_point_energy_meV_per_atom": 30.1, "vibrational_free_energy_meV_per_atom": {"50 K": 29, "100 K": 25, "200 K": 4, "298 K": -27, "600 K": -167, "1000 K": -412}, "vibrational_entropy_J_per_K_mol_atoms": {"50 K": 4.5, "100 K": 12.9, "200 K": 26.3, "298 K": 35.3, "600 K": 52.2, "1000 K": 64.8}, "isochoric_heat_capacity_J_per_K_mol_atoms": {"50 K": 8.3, "100 K": 16.1, "200 K": 21.9, "298 K": 23.5, "600 K": 24.6, "1000 K": 24.8}, "isochoric_specific_heat_at_298_K_J_per_g_K": 0.192, "mean_on_site_force_constant_N_per_m": {"Ti": 154, "Au": 122}, "rms_displacement_along_one_axis_at_298_K_Å": {"Ti": 0.07, "Au": 0.077}, "rms_displacement_along_one_axis_at_0_K_Å": {"Ti": 0.041, "Au": 0.032}, "rms_displacement_by_axis_at_298_K_Å": {"Ti": {"c": 0.069, "perpendicular to c": 0.071}, "Au": {"c": 0.072, "perpendicular to c": 0.079}}}, "ground_state": {"method": "r²SCAN", "program": "dft", "energy_above_hull_meV_per_atom": 6, "magnetic_order": "none"}, "notes_on_the_results": {"notes": ["The zone's boundary is listed only where a wave doubles the cell. The softest mode there has 93% of its kinetic energy on Au, and moves the atoms mostly perpendicular to c. Au moves furthest.", "The remaining notes are on the crystal's structure and ground state.", "The crystal lies 6 meV per atom above another structure of this formula, one from the Materials Project in space group Pmma."]}, "run_times": {"this_property": ["r²SCAN single point (4 atoms, 2,304 k-points): 12 s on 4 vCPUs (AMD EPYC).", "r²SCAN single point, 12 runs: from 17 s (4 atoms, 2,304 k-points) to 1.9 min (16 atoms, 576 k-points) on 16 vCPUs (AMD EPYC), summing to 11 min.", "r²SCAN single point, 14 runs: from 35 s (8 atoms, 1,152 k-points) to 4.9 min (16 atoms, 576 k-points) on 16 vCPUs, summing to 30 min.", "phonopy, phonon spectrum and thermal properties from given force constants (4 atoms): 2 s on 4 vCPUs (AMD EPYC).", "phonopy, phonon density of states from given force constants (4 atoms): 3 s on 4 vCPUs (AMD EPYC).", "phonopy, phonon dispersion from given force constants (4 atoms): 2 s on 4 vCPUs (AMD EPYC).", "Together these used 11 vCPU-hours."]}}